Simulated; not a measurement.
{"title": "F₂ breaking its F–F bond, on bare anatase TiO₂(001)", "sort": "an etchant's dissociation", "process": "chemical etching, by neutral molecules or atoms in a vacuum, with no ions, light or solvent", "equation": "the surface + F₂(g) → F (on 1 O and 2 Ti) + F (on 1 Ti), with the surface's Ti91–O101 parted", "notation": "A star marks an atom that is bound to the rest of the solid, a dot a dangling bond, and (g) one molecule or atom in the gas.", "surface": "bare anatase TiO₂(001).", "molecules": ["F₂, fluorine"], "series": [{"series": "A molecule breaks one of its bonds on a bare surface (the surface: bare anatase TiO₂(001))", "what_changes": "the etchant", "here": "F₂"}, {"series": "A molecule breaks one of its bonds on a bare surface (the etchant: F₂)", "what_changes": "the surface and its site", "here": "bare anatase TiO₂(001)"}], "method": {"slab": "The slab was cut from the bulk crystal, with 4 trilayers, of which the lowest 2 are held. Its back is bare and relaxed. For this record DFT relaxed all but the 54 held atoms of the slab's 108 (Ti₃₆O₇₂), in a periodic cell of 11.33 by 11.33 Å at 90° (1.28 nm²) that is 25 Å high.", "dft": "Plane-wave PAW DFT, with a cutoff of 570 eV (around which the plane waves fade out), a 2×2 mesh of k-points shifted from Γ by 0.5 and 0.5 of a step, Gaussian smearing of 0.01 eV and a dipole correction. Each gas is one molecule in a box, at the same cutoff. Structures were converged on r²SCAN+rVV10's own forces, to 0.03 eV/Å unless a doubt says otherwise, by our optimiser, in which a learned potential only chooses the next point. Each energy is then a single point with a search for lower electronic states, magnetic ones included. The values in HSE06-D3(BJ), rev-vdW-DF2, RPBE and ωB97M-V are such single points on r²SCAN+rVV10's structures, and not those methods' own minima or saddles. RPBE has no dispersion term, so can put a state that dispersion binds, as it does a large adsorbed molecule, far too high.", "search": "Paths were searched with the potential PET-MAD (PET-MAD-S 1.6, learned from r²SCAN without spin), with D3(BJ) added. From 2 choices of reacting atoms it relaxed 80 poses with the bonds half made, tried to climb from 16 of them to saddles, and drove the bonds from 10 other starts, and found 10 paths, repeats included. One of the lowest paths was then tried in DFT. A lower path, or another reaction altogether, may exist. Any barrier between the gas and the path's start wasn't searched for in DFT. Beside those counts, a second search from 40 new starts, with another learned potential, offered DFT no further path. The lowest product was sought from poses of the whole gas, and then by 654 relaxations in another learned potential, with the fragments set down at random sites or as in like cases' products. DFT relaxed 5 of the forms that those searches gave. The times that are listed leave out those searches' runs on the potentials.", "zero_point_terms": "They are harmonic, from the vibrations of 9 atoms at and around the reacting bonds, with all the others held."}, "known_errors": ["This sort of step hasn't been checked against measurements. Where 17 saddles from the same search were set against experiments, mostly for small molecules on silicon and metals, r²SCAN+rVV10's energy from the gas was off by 0.38 eV on average (70% of their mean size), and too low in 16.", "In a random 44 steps with a whole barrier, a harder search from another seed moved that by a mean 0.04 eV (3%), and lowered no highest saddle by over 0.05 eV, but in two it found only a barrier 0.3 or 0.5 eV (5 or 48%) higher. Of eight with a partial or stray path, it lowered one by 1.05 eV (75% of those barriers' mean). Of 11 with no barrier, it gave a saddle in one. ", "Energies are electronic ones, extrapolated to no smearing, with no zero-point, thermal or entropy terms and no spin–orbit coupling. They hold for this slab and coverage, and the slab's size wasn't varied for this case."], "doubts": ["This slab is the plain cut, which leaves out any reconstruction of the real clean face. An adsorbate can open its strained Ti–O–Ti bridges."], "reacting_bonds": {"mechanism_searched": "One F–F bond parts. The halves were drawn towards open atoms of the surface, but are free to end anywhere, or to part further.", "site_and_mechanism": "with F drawn to Ti and F to O", "bonds_to_break": ["F109–F110"], "pairs_that_the_search_drew_together": ["Ti91–F109", "O100–F110"]}, "outcome": "No barrier was found along this path. DFT followed it downhill to the reacted state. It starts 0.09 eV below the reactants apart, with the gas's nearest atom 3.1 Å from one of the surface's. The lowest product found with no halogen in an anion's site and no new bond between anions is 2 F (each on 1 Ti), which leaves two unpaired electrons on the surface's anions. DFT also met a lower product, in which the surface's O87 and O103 have bonded, for a reaction energy of -4.83 eV in r²SCAN+rVV10.", "values": [{"quantity": "barrier from the path's start to its end", "definition": "No saddle was found, in r²SCAN+rVV10. The other methods didn't test that.", "eV": {"r²SCAN+rVV10": 0.0}}, {"quantity": "reaction energy", "definition": "The energy of the path's end less that of the reactants apart. It's negative where the step releases energy. The product is the minimum in which this path ends, and may not be the lowest.", "eV": {"r²SCAN+rVV10": -3.67, "HSE06-D3(BJ)": -3.47, "rev-vdW-DF2": -3.28, "RPBE": -2.69, "ωB97M-V": -3.54}, "agreement": "The slab's 4 methods with dispersion agree on the sign, and span 0.39 eV, or 11% of r²SCAN+rVV10's value. RPBE, without dispersion, has the same sign as r²SCAN+rVV10.", "zero_point_term_to_add_eV": {"r²SCAN+rVV10": 0.05}}, {"quantity": "reaction energy to the lowest product found", "definition": "The energy of the same bond's splitting, to the lowest product of a separate search over sites and conformers, which a learned potential proposed and DFT relaxed. No path to that product was calculated. This case's series take this value. In it F109 is bonded to Ti91; F110 is bonded to Ti95. The lowest product also has Ti91–O100 parted, which its energy includes.", "eV": {"r²SCAN+rVV10": -4.47, "HSE06-D3(BJ)": -4.34, "rev-vdW-DF2": -3.68, "RPBE": -3.44, "ωB97M-V": -4.12}, "agreement": "The slab's 4 methods with dispersion agree on the sign, and span 0.79 eV, or 18% of r²SCAN+rVV10's value. RPBE, without dispersion, has the same sign as r²SCAN+rVV10."}], "states": {"about": "All of these are r²SCAN+rVV10's, unless a key names another method. An atom's number is its place in the cell, and a bonded neighbour is any atom within about 1.3 times the sum of the covalent radii, which at a saddle can be a mere contact. Energies count from the surface before the step, with any arriving gas far away. A slab's gap and edges are those of the whole thin slab at its k-points, surface states and underside included, so they aren't the material's own. Those points omit Γ, so they can overstate even the slab's gap, and serve only to compare states. Where a molecule has no bound empty level, its LUMO is a state of its box. The dipole is the whole cell's, and is positive where its positive end is on top.", "in_order": [{"state": "the surface before the step", "is": "a minimum", "bonded_neighbours_Å": {"Ti91": "O100 1.74, O73 1.92, O88 1.94, O82 1.94, O101 2.19", "O100": "Ti91 1.74, Ti93 2.19"}, "bader_charges_e": {"Ti91": 2.29, "O100": -1.1}, "gap_eV": {"r²SCAN+rVV10": 2.63, "HSE06-D3(BJ)": 3.79}, "band_edges_from_the_vacuum_eV": {"r²SCAN+rVV10": {"highest_filled": -6.86, "lowest_empty": -4.22}, "HSE06-D3(BJ)": {"highest_filled": -7.54, "lowest_empty": -3.76}}, "dipole_e_Å": -0.01}, {"state": "the arriving gas", "is": "a molecule of F₂", "lengths_Å": {"F109–F110": 1.4}, "bonded_neighbours_Å": {"F109": "F110 1.40", "F110": "F109 1.40"}, "bader_charges_e": {"F109": 0.0, "F110": 0.0}, "homo_lumo_gap_eV": {"r²SCAN+rVV10": 4.73, "HSE06-D3(BJ)": 7.19}}, {"state": "the path's start", "is": "no minimum, but the point from which DFT's free relaxation began, as the potential's search placed it", "energy_eV": -0.09, "lengths_Å": {"F109–F110": 1.4, "Ti91–F109": 3.41, "O100–F110": 3.17}}, {"state": "the path's end", "is": "a minimum", "energy_eV": -3.67, "lengths_Å": {"F109–F110": 2.51, "Ti91–F109": 2.38, "O100–F110": 2.64}, "bonded_neighbours_Å": {"Ti91": "O100 1.77, O82 1.94, O88 1.94, O73 2.13, F110 1.77, F109 2.38", "O100": "Ti91 1.77, Ti93 1.83", "F109": "O101 1.48, Ti92 2.18, Ti91 2.38", "F110": "Ti91 1.77"}, "bader_charges_e": {"Ti91": 2.36, "O100": -1.08, "F109": -0.31, "F110": -0.62, "sum over the atoms from the gas": -0.93}, "gap_eV": {"r²SCAN+rVV10": 2.62, "HSE06-D3(BJ)": 3.77}, "dipole_e_Å": -0.33, "other_bonds_since_the_reactants": "Ti91–F110, Ti92–F109 and O101–F109 formed, and Ti91–O101 parted"}]}, "structures": {"about": "Positions in Å of the reacting groups and the atoms that hold them, with the vacuum along +z. The minima and saddles are r²SCAN+rVV10's. The slab is periodic in its plane, so two bonded atoms may be printed a cell apart.", "the path's start": "O73 11.32 1.75 11.67; O82 13.21 2.02 13.23; O88 9.43 2.02 13.23; Ti91 11.32 1.79 13.60; Ti92 11.32 5.57 13.60; Ti93 11.32 -1.99 13.59; O100 11.32 0.13 14.14; O101 11.32 3.92 14.16; F109 11.12 1.46 16.98; F110 10.88 0.12 17.28", "the path's end": "O73 11.32 1.72 11.69; O82 13.15 1.88 13.29; O88 9.49 1.88 13.29; Ti91 11.32 1.52 13.82; Ti92 11.32 6.08 13.61; Ti93 11.32 -1.92 13.49; O100 11.32 -0.21 14.17; O101 11.32 4.76 15.00; F109 11.31 3.90 13.80; F110 11.32 2.06 15.50"}, "run_times": ["search for the step's paths with the learned potential PET-MAD and D3(BJ) (110 atoms): 885 s on 16 vCPUs (AMD EPYC).", "starts for a second search with the learned potential PET-MAD and D3(BJ) (110 atoms): 451 s on 8 vCPUs (AMD EPYC).", "searches for saddles and their ends with a learned potential, and not DFT (110 atoms): 166 s on one shared H100.", "r²SCAN+rVV10 relaxation, with the learned potential PET-MAD choosing the steps, 7 runs (108 to 110 atoms): 127 to 2,938 s each on 16 vCPUs (AMD EPYC 9755, Intel Xeon, Intel Xeon 6975P-C).", "r²SCAN+rVV10 single point, with a search for lower electronic states, 9 runs (108 to 110 atoms): 531 to 1,762 s each on 16 vCPUs (AMD EPYC, AMD EPYC 9755, Intel Xeon, Intel Xeon 6975P-C, Intel Xeon Platinum 8488C).", "r²SCAN+rVV10 relaxation of a molecule in the DFT code, with the learned potential PET-MAD choosing the steps (2 atoms): 16 s on 8 vCPUs (AMD EPYC).", "r²SCAN+rVV10 single point of a molecule in the DFT code, with a search for lower electronic states (2 atoms): 18 s on 8 vCPUs (AMD EPYC).", "r²SCAN+rVV10 search for saddles and their ends in the DFT code, with the learned potential PET-MAD choosing the steps (110 atoms): 733 s on 16 vCPUs (AMD EPYC).", "rev-vdW-DF2 single point, with a search for lower electronic states, 3 runs (108 to 110 atoms): 121 to 489 s each on 16 vCPUs (AMD EPYC, Intel Xeon, Intel Xeon 6975P-C).", "RPBE single point, with a search for lower electronic states, 3 runs (108 to 110 atoms): 99 to 800 s each on 16 vCPUs (AMD EPYC, AMD EPYC 9755, Intel Xeon).", "HSE06-D3(BJ) single point, with a search for lower electronic states, 2 runs (108 to 110 atoms): 35 to 51 s each on one H100.", "ωB97M-V single point, with a search for lower electronic states, 3 runs (108 to 110 atoms): 85 to 218 s each on one H100.", "rev-vdW-DF2 single point of a molecule in the DFT code, with a search for lower electronic states (2 atoms): 8 s on 8 vCPUs (AMD EPYC).", "RPBE single point of a molecule in the DFT code, with a search for lower electronic states (2 atoms): 5 s on 8 vCPUs (AMD EPYC).", "HSE06-D3(BJ) single point of a molecule in the DFT code, with a search for lower electronic states (2 atoms): 14 s on 8 vCPUs (AMD EPYC).", "ωB97M-V single point of a molecule in the DFT code, with a search for lower electronic states (2 atoms): 33 s on 8 vCPUs (AMD EPYC).", "HSE06-D3(BJ) single point, with a search for lower electronic states (110 atoms): 1,196 s on 16 vCPUs (AMD EPYC).", "a run of the DFT code that needed more memory (110 atoms): 1,589 s on 16 vCPUs (AMD EPYC).", "r²SCAN+rVV10 force constants by finite differences in the DFT code, 2 runs (108 to 110 atoms): 1,053 to 1,756 s each on 16 vCPUs (AMD EPYC 9755, Intel Xeon).", "r²SCAN+rVV10 force constants by finite differences in the DFT code (2 atoms): 20 s on 8 vCPUs (AMD EPYC)."]}